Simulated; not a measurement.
{"formula": "Au2GaBi2", "space_group": "C2/m", "property": "Mössbauer parameters", "of": {"nucleus": "197Au"}, "method": {"name": "r²SCAN", "program": "dft", "known_error": "Those of linear gold(I) were 11 to 38% too small, and those of square-planar gold(III) up to 1.9 mm/s off, most of all where the measured one is near zero."}, "notes": ["Spin–orbit coupling is left out, which can move the gradients at and beside Au and Bi. In our tests it moved some heavy elements' by next to nothing, and Bi's in Bi₂Se₃ by over half.", "The line was fitted to shifts from −1.47 to +2.45 mm/s, so one outside that range may be further off."], "caution": "The crystal's structure or ground state is in some doubt; see the notes after the results.", "structure": {"cell": {"a": 13.341, "b": 3.998, "c": 10.791, "beta": 124.57}, "sites": [["Au", "4i", 0.0301, 0, 0.1528], ["Au", "4i", 0.1073, 0, 0.502], ["Ga", "4i", 0.2444, 0, 0.3973], ["Bi", "4i", 0.3355, 0, 0.904], ["Bi", "4i", 0.43, 0, 0.2641]], "relaxed_in": "r²SCAN", "starting_structure": "a calculated one from the Alexandria database"}, "values": {"sites": {"Au1": {"isomer_shift_mm_per_s": null, "quadrupole_splitting_mm_per_s": 0.41, "Vzz_1e21_V_per_m2": 3.78, "asymmetry": 0.44, "Vzz_axis": "along b"}, "Au2": {"isomer_shift_mm_per_s": null, "quadrupole_splitting_mm_per_s": -1.75, "Vzz_1e21_V_per_m2": -16.3, "asymmetry": 0.3, "Vzz_axis": "at 54° to its shortest bond (to Ga)"}}}, "ground_state": {"method": "r²SCAN", "program": "dft", "energy_above_hull_meV_per_atom": 86, "magnetic_order": "none"}, "notes_on_the_results": {"notes": ["The parameters are for atoms at rest. Velocities are for the γ ray of 77.3 keV. The splitting has the sign of eQVzz, for the ground level's tabulated quadrupole moment Q of +547 mb (Stone, IAEA, INDC(NDS)-0833, 2021). A site's number counts its element's sites in the structure's order.", "At Au1 the isomer shift comes out as +2.53 mm/s.", "At Au2 the isomer shift comes out as +3.62 mm/s.", "By Löwdin's projections in the DFT code, Au1's d orbitals hold 9.64 electrons, and dxy + dx²−y² − (dxz + dyz)/2 − dz² is −0.02, with z along the axis of Vzz; Au2's d orbitals hold 9.62 electrons, and dxy + dx²−y² − (dxz + dyz)/2 − dz² is +0.04, with z along the axis of Vzz. These counts move charge from anions to cations, so they compare only between sites with like neighbours, and to about 0.03 electron. A positive imbalance makes Vzz more positive, but uneven p orbitals, which aren't counted, often outweigh it.", "The isomer shift is against a source in Pt, from the density at the nucleus by a straight line that is fitted to the measured shifts of 12 sites. It misses those by nearly a fifth of their range, so the shift isn't given as a value.", "The remaining notes are on the crystal's structure and ground state.", "The crystal's relaxation moved far from the starting structure."]}, "run_times": {"this_property": ["r²SCAN single point with electric field gradients (10 atoms, 1,701 k-points): 87 s on 16 vCPUs (Intel Xeon).", "r²SCAN single point with electric field gradients on a coarser k-mesh as a check (10 atoms, 864 k-points): 27 s on 16 vCPUs (Intel Xeon).", "r²SCAN single point (10 atoms, 384 k-points): 18 s on 16 vCPUs (AMD EPYC).", "Together these used 35 vCPU-minutes."]}}